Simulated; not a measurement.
{"formula": "Ca5MgTe6", "space_group": "C2/m", "property": "lattice thermal conductivity", "of": {"temperature_K": 300}, "method": {"name": "the phonons' Boltzmann equation with three-phonon, four-phonon and isotope scattering, and wave-like tunnelling between branches, on forces from r²SCAN+rVV10", "program": "The DFT code, phono3py 4.13 and FourPhonon 1.3, with our own scripts for the force constants", "known_error": "In our test of r²SCAN near 300 K on 44 crystals that are bonded in three dimensions, it lay typically 13% above single crystals' measured values and 50% above polycrystals', and one in ten was off by a factor of 2."}, "notes": ["Ca and Mg are ordered here on sites with like surroundings, over which a real sample may mix them at random. The conductivity is the ordered model's. Scattering by disorder is left out, so the disordered alloy's may be several times lower, above all where it mixes unlike masses.", "The conductivity is a mean over directions, for the perfect lattice as it is at 0 K, whether or not that survives to this temperature.", "The force constants were fitted to the forces in 118 randomly displaced supercells, with Born charges found by perturbation theory with r²SCAN.", "The strongest bonds set the cubic forces' share, which says little of a loosely held atom.", "The carriers' medians are weighted by the heat that each mode carries, and that of the free path needn't be the product of the other two. These medians follow whichever modes still carry the heat, so more scattering can raise them.", "Branches are counted from the lowest at each wavevector.", "The phonons' mesh has 810 wavevectors, and a listed mode's share of the heat is that of all its equivalent wavevectors together. The modes nearest Γ also stand for the longer waves that the mesh misses, so their shares, and those of the lowest frequencies, depend on the mesh.", "Tunnelling between branches is in the conductivity, and is left out of the shares of the heat and of the medians.", "This cell is nearly made up of copies of a smaller one, whose branches it folds together, so tunnelling's share isn't settled. In our test, on structures that a learned potential relaxed and with its forces, practically pure MgO, Si and AlN in cells of 16 to 64 atoms got 11 to 25% less conductivity than in their own cells, and up to 22% of it counted as tunnelling, against under 1%.", "An element's sites are numbered in the order in which the structure lists them.", "Wavevectors q are in the reciprocal axes of the conventional cell. After ≡ comes the shortest equivalent one.", "The values leave out spin–orbit coupling.", "The remaining notes are on the crystal's structure and ground state.", "The gap in r²SCAN+rVV10 is typically 20 to 30% too narrow, by our tests.", "With spin–orbit coupling a gap in r²SCAN+rVV10 is usually too narrow, so it needn't be nearer the real one than the gap without."], "structure": {"cell": {"a": 7.693, "b": 13.328, "c": 7.691, "beta": 109.49}, "sites": [["Ca", "2a", 0, 0, 0], ["Ca", "4g", 0, 0.3307, 0], ["Ca", "4h", 0, 0.166, 0.5], ["Mg", "2d", 0, 0.5, 0.5], ["Te", "4i", 0.2592, 0, 0.7438], ["Te", "8j", 0.2425, 0.3384, 0.7435]], "relaxed_in": "r²SCAN+rVV10", "starting_structure": "a calculated one from the Alexandria database"}, "values": {"conductivity_W_per_m_K": 4.7, "conductivity_by_axis_W_per_m_K": {"a": 4.9, "b": 4.6, "c": 4.8}, "principal_conductivities_W_per_m_K": [4.3, 4.6, 5.1], "isotopically_pure_conductivity_W_per_m_K": 4.7, "conductivity_in_100_nm_grains_W_per_m_K": 2.6, "conductivity_by_axis_within_one_100_nm_grain_W_per_m_K": {"a": 2.8, "b": 2.4, "c": 2.8}, "frequency_below_which_heat_is_carried_in_100_nm_grains_cm-1": {"50%": 58, "90%": 100}, "percent_of_heat_by_the_lowest_three_branches_in_100_nm_grains": 54, "lattice_thermal_diffusivity_mm2_per_s": 3.6, "isochoric_heat_capacity_MJ_per_m3_K": 1.29, "heat_carriers": {"median_free_path_nm": 58, "median_speed_km_per_s": 2.1, "median_lifetime_ps": 27, "percent_of_heat_capacity_that_carries_half_the_heat": 1.0}, "frequency_below_which_heat_is_carried_cm-1": {"50%": 38, "90%": 91}, "percent_of_heat_by_frequency_cm-1": {"0 to 20": 20, "20 to 40": 31, "40 to 60": 21, "60 to 80": 11, "80 to 100": 11, "100 to 120": 3, "over 120": 3}, "percent_of_heat_by_branch": {"1": 41, "2": 16, "3": 16, "4": 2, "5": 2, "6": 2, "7 to 36": 21}, "modes_that_carry_the_most_heat": [{"branch": 1, "at": "q = (0, 1/5, 0)", "equivalent_wavevectors": 2, "frequency_cm-1": 11, "speed_km_per_s": 2.2, "lifetime_ps": 1000, "percent_of_heat": 6.0}, {"branch": 2, "at": "q = (1/9, 0, −1/9)", "equivalent_wavevectors": 2, "frequency_cm-1": 13, "speed_km_per_s": 2.1, "lifetime_ps": 630, "percent_of_heat": 3.4}, {"branch": 1, "at": "q = (1/9, 0, −1/9)", "equivalent_wavevectors": 2, "frequency_cm-1": 13, "speed_km_per_s": 2.1, "lifetime_ps": 590, "percent_of_heat": 3.1}, {"branch": 3, "at": "q = (0, 0, 1/9)", "equivalent_wavevectors": 2, "frequency_cm-1": 21, "speed_km_per_s": 4.0, "lifetime_ps": 170, "percent_of_heat": 3.0}, {"branch": 3, "at": "q = (1/9, 0, 0)", "equivalent_wavevectors": 2, "frequency_cm-1": 20, "speed_km_per_s": 4.0, "lifetime_ps": 170, "percent_of_heat": 3.0}, {"branch": 1, "at": "q = (1/9, 1/5, 0)", "equivalent_wavevectors": 4, "frequency_cm-1": 16, "speed_km_per_s": 2.2, "lifetime_ps": 260, "percent_of_heat": 2.4}, {"branch": 1, "at": "q = (0, 1/5, 1/9)", "equivalent_wavevectors": 4, "frequency_cm-1": 15, "speed_km_per_s": 2.1, "lifetime_ps": 240, "percent_of_heat": 2.2}, {"branch": 1, "at": "q = (1/9, 1/5, 1/9)", "equivalent_wavevectors": 4, "frequency_cm-1": 21, "speed_km_per_s": 2.0, "lifetime_ps": 290, "percent_of_heat": 1.9}], "heat_capacity_weighted_anharmonic_linewidth_percent_of_frequency": 3.7, "that_linewidth_without_four_phonon_scattering_percent": 1.9, "cubic_forces_at_classical_thermal_displacements_percent_of_harmonic": 21, "four_phonon_percent_of_heat_carrying_phonons_scattering": 14, "tunnelling_percent_of_conductivity": null}, "ground_state": {"method": "r²SCAN+rVV10", "program": "dft", "energy_above_hull_meV_per_atom": 21, "magnetic_order": "none"}, "notes_on_the_results": {"notes": ["The direction of the lowest principal value lies 33° from the normal to a and b.", "The conductivity would be 17% higher without four-phonon scattering, and unchanged in the relaxation-time approximation.", "Our own correction for the longest sound waves, which phono3py's mesh samples poorly, gives 12% of the conductivity.", "The grains' walls are taken to scatter every phonon. The conductivity in grains includes 0.30 W/(m K) of tunnelling, which was calculated again with the walls' scattering added to the modes' widths. The values by axis within one grain include tunnelling.", "Tunnelling isn't calculated again for the mean values without four-phonon scattering and with one isotope of each element, but is held at 0.30 W/(m K).", "By the fitted force constants, the lowest optical mode at Γ is 70 cm⁻¹, with 95% of its kinetic energy on Te (95% on Te2); and the lowest mode of the waves that double the cell, at the zone-boundary point q = (1, 0, 0) ≡ (0, 1, 0), is 50 cm⁻¹, with 77% of its kinetic energy on Te (77% on Te2) and 23% on Ca (12% on Ca3 and 11% on Ca2). A mode can be low because its atoms are heavy, so these shares needn't show which atom is held most loosely.", "A separate calculation of its harmonic spectrum, by frozen waves, found no imaginary mode at its own wavevectors."]}, "run_times": {"this_property": ["Drawing of randomly displaced supercells: 1 s on 4 vCPUs (AMD EPYC).", "r²SCAN+rVV10 single point, 122 runs: from 8 s (36 atoms, 6 k-points) to 40 s (60 atoms, 12 k-points) on 16 vCPUs (AMD EPYC), summing to 38 min.", "r²SCAN DFPT permittivity and Born charges with their ground state (12 atoms, 36 k-points, further k-points of its own for the field's response): 39 s on 16 vCPUs (AMD EPYC).", "phono3py and FourPhonon, phonon Boltzmann transport with three-phonon scattering and randomly sampled four-phonon processes, after a fit of force constants to given forces (12 atoms, 810 three-phonon q-points): 6.9 min on 16 vCPUs (AMD EPYC).", "Together these used 12 vCPU-hours."]}}